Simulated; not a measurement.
{"formula": "BaZn(CO3)2", "space_group": "R-3", "property": "surface energy and band edges", "of": {"face": "(0 1 -1 2)", "termination": "O, with C at 1.14 Å, O at 1.47 Å, O at 1.89 Å and BaZn at 2.98 Å beneath it as cut"}, "method": {"name": "r²SCAN on a slab, with HSE06 for the band edges that are marked so", "program": "dft", "known_error": "In our tests on ten faces, ionisation energies were on average 0.4 eV off in HSE06 and 0.8 in r²SCAN, and up to 1.1 and 1.7 too low (MgO), and seven faces' affinities 0.3 and 0.4 eV off on average, and up to 0.9 and 1.2; the surface energy is untested."}, "notes": ["The band edges are the crystal's own, and leave out the face's states in the gap.", "The cut isn't flat, but goes round some atoms.", "The cut breaks 25.0 Ba–O (2.75 to 3.21 Å) and 6.2 Zn–O (2.08 Å) bonds per nm², for the two new faces together.", "The slab is bare and stoichiometric. A learned potential (PET-OMat) chose its cut and starting positions, from which r²SCAN relaxed it, with its middle held. A reconstruction may have been missed.", "The remaining notes are on the crystal's structure and ground state.", "The gap in r²SCAN is typically 20 to 30% too narrow, by our tests."], "caution": "Some of these results are doubtful; see the notes after them.", "values": {"surface_energy_J_per_m2": 0.5, "ionisation_energy_eV": 7.41, "electron_affinity_eV": 2.87, "ionisation_energy_hse06_eV": 8.35, "electron_affinity_hse06_eV": 2.49, "gap_at_face_eV": 3.84, "filled_surface_states_above_valence_top_eV": 0.7, "tensile_surface_stress_averaged_over_directions_N_per_m": 0.3, "outer_atoms_move_out_from_slab_middle_A": {"O": -1.44}}, "structure": {"cell": {"a": 5.015, "c": 17.078}, "sites": [["Ba", "3a", 0, 0, 0], ["Zn", "3b", 0, 0, 0.5], ["C", "6c", 0, 0, 0.2378], ["O", "18f", 0.0442, 0.4673, 0.9069]], "relaxed_in": "r²SCAN", "starting_structure": "a calculated one, made by putting other elements into a structure from the Materials Project or the Crystallography Open Database and relaxing it with the learned potential PET-OMat", "slab": {"atoms": 50, "thickness_A": 19.4, "surface_cell": {"a": 5.01, "b": 6.39, "gamma": 90.0}}}, "ground_state": {"method": "r²SCAN", "program": "dft", "energy_above_hull_meV_per_atom": 25, "magnetic_order": "none"}, "notes_on_the_results": {"notes": ["Relaxing moves O atoms by up to 1.8 Å, so the values are of a face that has rearranged, and may no longer end as it was cut."]}, "run_times": {"this_property": ["The learned potential PET-OMat, first guess at the structure, which DFT may not use (10 atoms): 7 s on 4 vCPUs (Intel Xeon).", "The learned potential PET-OMat, screening and relaxations of candidate slabs, 3 runs (at most 128 atoms): from 4.2 min (1 face) to 19 min (13 faces) on 16 vCPUs (AMD EPYC), summing to 28 min.", "r²SCAN relaxation in a fixed cell, 2 runs (cell with vacuum): 23 s (40 atoms, 8 k-points, 7 steps) and 36 s (30 atoms, 12 k-points, 9 steps) on 16 vCPUs (AMD EPYC).", "r²SCAN single point, 4 runs: from 5 s (10 atoms, 96 k-points) to 37 s (30 atoms, 16 k-points, cell with vacuum) on 4 vCPUs, summing to 79 s.", "r²SCAN relaxation in a fixed cell, 5 runs (cell with vacuum): from 28 s (50 atoms, 12 k-points, 7 steps) to 45 s (60 atoms, 8 k-points, 11 steps) on 16 vCPUs (AMD EPYC), summing to 3.2 min.", "r²SCAN single point, 6 runs (cell with vacuum): from 12 s (60 atoms, 6 k-points) to 36 s (80 atoms, 12 k-points) on 16 vCPUs (AMD EPYC), summing to 2.1 min.", "r²SCAN single point, 3 runs: from 21 s (20 atoms, 60 k-points) to 28 s (40 atoms, 6 k-points, cell with vacuum) on 4 vCPUs (AMD EPYC), summing to 74 s.", "r²SCAN single point with band energies, 3 runs (bands at 29 k-points, cell with vacuum): from 38 s (50 atoms, 16 k-points) to 86 s (80 atoms, 12 k-points) on 16 vCPUs (AMD EPYC), summing to 3.0 min.", "r²SCAN single point with band energies, 2 runs (10 atoms, bands at 1 k-point): 6 s (50 k-points) and 7 s (4×4×4 k-mesh) on 4 vCPUs (AMD EPYC).", "HSE06 single point with band energies (10 atoms, 50 k-points, bands at 3 k-points): 10 s on 16 vCPUs (AMD EPYC).", "HSE06 single point, 3 runs (6 k-points, cell with vacuum): from 30 s (30 atoms) to 64 s (60 atoms) on 16 vCPUs, summing to 2.5 min.", "Together these used 11 vCPU-hours.", "These runs were for 4 cuts of its faces together."]}}